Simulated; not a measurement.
{"formula": "NiPd3S4", "space_group": "P4_2/m", "property": "lattice thermal conductivity", "of": {"temperature_K": 600}, "method": {"name": "the phonons' Boltzmann equation with three-phonon, four-phonon and isotope scattering, and wave-like tunnelling between branches, on forces from r²SCAN", "program": "The DFT code, phono3py 4.13 and FourPhonon 1.3, with our own scripts for the force constants", "known_error": "In our test of r²SCAN near 300 K on 44 crystals that are bonded in three dimensions, it lay typically 13% above single crystals' measured values and 50% above polycrystals', and one in ten was off by a factor of 2."}, "notes": ["Ni and Pd are ordered here on sites with like surroundings, over which a real sample may mix them at random. The conductivity is the ordered model's. Scattering by disorder is left out, so the disordered alloy's may be several times lower, above all where it mixes unlike masses.", "The conductivity is a mean over directions, for the perfect lattice as it is at 0 K, whether or not that survives to this temperature.", "The force constants were fitted to the forces in 86 randomly displaced supercells, without the long-range forces of Born charges, for which the crystal's gap in r²SCAN is too narrow.", "The strongest bonds set the cubic forces' share, which says little of a loosely held atom.", "The carriers' medians are weighted by the heat that each mode carries, and that of the free path needn't be the product of the other two. These medians follow whichever modes still carry the heat, so more scattering can raise them.", "Branches are counted from the lowest at each wavevector.", "The phonons' mesh has 567 wavevectors, and a listed mode's share of the heat is that of all its equivalent wavevectors together. The modes nearest Γ also stand for the longer waves that the mesh misses, so their shares, and those of the lowest frequencies, depend on the mesh. The four-phonon rates are sampled at random, so the lifetime and share of a mode that is scattered mostly that way can be far off.", "Tunnelling between branches is in the conductivity, and is left out of the shares of the heat and of the medians.", "An element's sites are numbered in the order in which the structure lists them.", "Wavevectors q are in the reciprocal axes of the conventional cell."], "caution": "The crystal's structure or ground state is in some doubt; see the notes after the results.", "structure": {"cell": {"a": 6.399, "c": 6.544}, "sites": [["Ni", "2c", 0, 0.5, 0], ["Pd", "2e", 0, 0, 0.25], ["Pd", "4j", 0.4586, 0.2584, 0], ["S", "8k", 0.1802, 0.3202, 0.2237]], "relaxed_in": "r²SCAN", "starting_structure": "a calculated one, made by putting other elements into a structure from the Materials Project or the Crystallography Open Database and relaxing it with the learned potential PET-OMat"}, "values": {"conductivity_W_per_m_K": 9.6, "conductivity_by_axis_W_per_m_K": {"a": 10, "b": 10, "c": 8.0}, "isotopically_pure_conductivity_W_per_m_K": 9.9, "conductivity_in_100_nm_grains_W_per_m_K": 5.6, "conductivity_by_axis_within_one_100_nm_grain_W_per_m_K": {"a": 6.1, "b": 6.1, "c": 4.5}, "frequency_below_which_heat_is_carried_in_100_nm_grains_cm-1": {"50%": 68, "90%": 134}, "percent_of_heat_by_the_lowest_three_branches_in_100_nm_grains": 69, "lattice_thermal_diffusivity_mm2_per_s": 4.0, "isochoric_heat_capacity_MJ_per_m3_K": 2.39, "heat_carriers": {"median_free_path_nm": 68, "median_speed_km_per_s": 2.6, "median_lifetime_ps": 24, "percent_of_heat_capacity_that_carries_half_the_heat": 1.3}, "frequency_below_which_heat_is_carried_cm-1": {"50%": 56, "90%": 114}, "percent_of_heat_by_frequency_cm-1": {"0 to 20": 9, "20 to 40": 18, "40 to 60": 27, "60 to 80": 22, "80 to 100": 10, "100 to 120": 6, "120 to 140": 3, "140 to 160": 2, "over 160": 3}, "percent_of_heat_by_branch": {"1": 33, "2": 26, "3": 21, "4": 2, "5": 3, "6": 2, "7 to 48": 13}, "modes_that_carry_the_most_heat": [{"branch": 3, "at": "q = (1/9, 0, 1/7)", "equivalent_wavevectors": 8, "frequency_cm-1": 49, "speed_km_per_s": 5.0, "lifetime_ps": 36, "percent_of_heat": 3.6}, {"branch": 2, "at": "q = (1/9, 0, 0)", "equivalent_wavevectors": 4, "frequency_cm-1": 16, "speed_km_per_s": 3.5, "lifetime_ps": 120, "percent_of_heat": 2.9}, {"branch": 1, "at": "q = (1/9, 0, 1/7)", "equivalent_wavevectors": 8, "frequency_cm-1": 22, "speed_km_per_s": 2.8, "lifetime_ps": 88, "percent_of_heat": 2.8}, {"branch": 3, "at": "q = (1/9, 0, 0)", "equivalent_wavevectors": 4, "frequency_cm-1": 31, "speed_km_per_s": 5.4, "lifetime_ps": 46, "percent_of_heat": 2.5}, {"branch": 1, "at": "q = (1/9, 0, 0)", "equivalent_wavevectors": 4, "frequency_cm-1": 12, "speed_km_per_s": 2.2, "lifetime_ps": 260, "percent_of_heat": 2.5}, {"branch": 3, "at": "q = (1/9, 1/9, 1/7)", "equivalent_wavevectors": 8, "frequency_cm-1": 56, "speed_km_per_s": 4.9, "lifetime_ps": 23, "percent_of_heat": 1.9}, {"branch": 3, "at": "q = (1/9, 1/9, 0)", "equivalent_wavevectors": 4, "frequency_cm-1": 44, "speed_km_per_s": 5.3, "lifetime_ps": 38, "percent_of_heat": 1.8}, {"branch": 3, "at": "q = (0, 0, 1/7)", "equivalent_wavevectors": 2, "frequency_cm-1": 42, "speed_km_per_s": 5.5, "lifetime_ps": 41, "percent_of_heat": 1.6}], "heat_capacity_weighted_anharmonic_linewidth_percent_of_frequency": 0.95, "cubic_forces_at_classical_thermal_displacements_percent_of_harmonic": 21, "four_phonon_percent_of_heat_carrying_phonons_scattering": 19, "tunnelling_percent_of_conductivity": 2}, "ground_state": {"method": "r²SCAN", "program": "dft", "energy_above_hull_meV_per_atom": 0, "magnetic_order": "none"}, "notes_on_the_results": {"notes": ["The conductivity would be 34% higher without four-phonon scattering, and unchanged in the relaxation-time approximation.", "Our own correction for the longest sound waves, which phono3py's mesh samples poorly, gives 10% of the conductivity.", "The grains' walls are taken to scatter every phonon. The conductivity in grains includes 0.24 W/(m K) of tunnelling, which was calculated again with the walls' scattering added to the modes' widths. The values by axis within one grain include tunnelling.", "By the fitted force constants, the lowest optical mode at Γ is 91 cm⁻¹, with 99% of its kinetic energy on Pd (52% on Pd1 and 47% on Pd2); and the lowest mode of the waves that double the cell, at Z, is 45 cm⁻¹, moving the atoms mostly perpendicular to c, with 59% of its kinetic energy on Pd (34% on Pd2 and 25% on Pd1) and 32% on S. A mode can be low because its atoms are heavy, so these shares needn't show which atom is held most loosely.", "A separate calculation of its harmonic spectrum, by frozen waves, found no imaginary mode at its own wavevectors.", "The remaining notes are on the crystal's structure and ground state.", "In r²SCAN, a gap as narrow as this crystal's is often half the real one, or less."]}, "run_times": {"this_property": ["Drawing of randomly displaced supercells: 1 s on 4 vCPUs (AMD EPYC).", "r²SCAN single point, 90 runs: from 30 s (48 atoms, 24 k-points) to 3.2 min (80 atoms, 36 k-points) on 16 vCPUs (Intel Xeon), summing to 1.9 h.", "phono3py and FourPhonon, phonon Boltzmann transport with three-phonon scattering and randomly sampled four-phonon processes, after a fit of force constants to given forces (16 atoms, 567 three-phonon q-points): 4.3 min on 16 vCPUs (Intel Xeon).", "Together these used 31 vCPU-hours."]}}